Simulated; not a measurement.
{"formula": "LaIr2GaSi", "space_group": "I4mm", "property": "plasma frequency and Fermi velocity", "method": {"name": "r²SCAN", "program": "The DFT code and BoltzTraP2 26.3.1", "known_error": "In our tests on 28 metals, its plasma frequencies missed the measured ones by 13% in the median and were mostly too high, most of all in the magnets Fe and FeSn, at 1.7 and 2.6 times the measured."}, "notes": ["BoltzTraP2 interpolated the bands from 210 irreducible k-points. The sums over the Fermi surface are at 300 K, without spin–orbit coupling. The plasma frequency is Drude's, unscreened. All electrons are taken to have one mean free path λ, which isn't calculated. Correlations that make electrons heavier are left out."], "values": {"plasma_frequency_eV": 4.37, "rms_fermi_velocity_1e5_m_per_s": 5.28, "resistivity_times_mean_free_path_1e-16_ohm_m2": 15.5, "lowest_plasma_frequency_eV": 3.39, "highest_plasma_frequency_eV": 5.84, "resistivity_times_mean_free_path_along_best_axis_1e-16_ohm_m2": 9.11, "resistivity_times_mean_free_path_along_worst_axis_1e-16_ohm_m2": 23.9}, "structure": {"cell": {"a": 4.199, "c": 10.353}, "sites": [["La", "2a", 0, 0, 0], ["Ir", "4b", 0, 0.5, 0.2429], ["Ga", "2a", 0, 0, 0.3761], ["Si", "2a", 0, 0, 0.6351]], "relaxed_in": "r²SCAN", "starting_structure": "a calculated one from the Open Quantum Materials Database"}, "ground_state": {"method": "r²SCAN", "program": "dft", "energy_above_hull_meV_per_atom": 8, "magnetic_order": "none"}, "notes_on_the_results": {"notes": ["The plasma frequency is 3.39 eV in the ab plane and 5.84 along c, with a root mean square of 4.37. On their own k-mesh, these sums have 0.48 states per eV and atom at the Fermi level.", "The resistivity times λ is 23.9 × 10⁻¹⁶ Ω m² in the ab plane and 9.11 along c, with a harmonic mean of 15.5.", "The remaining notes are on the crystal's structure and ground state.", "The crystal lies 8 meV per atom above another structure of this formula, one from OQMD in space group P4/nmm."]}, "run_times": {"this_property": ["r²SCAN single point with band energies, 3 runs (5 atoms, 512 k-points): from 11 s (bands at 89 k-points) to 24 s (bands at 320 k-points) on 4 vCPUs (AMD EPYC), summing to 54 s.", "BoltzTraP2, band interpolation and Boltzmann transport, 2 runs (5 atoms, 4 bands): 6 s (89 irreducible k-points) and 6 s (210 irreducible k-points) on 4 vCPUs (Intel Xeon).", "Together these used 4.4 vCPU-minutes."]}}